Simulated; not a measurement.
{"formula": "NdNiGa", "space_group": "Pnma", "property": "electric field gradients and quadrupole couplings", "method": {"name": "r²SCAN", "program": "our DFT code", "known_error": "In our tests on 74 crystals, 83 quadrupole couplings of various elements lay typically 10% from the measured ones, and within 25% four times in five, though small ones can be far off."}, "notes": ["The gradients are for atoms at rest. Vzz is the tensor's principal value of largest size. A coupling is the size of eQVzz/h, for the isotope's tabulated quadrupole moment Q (Stone, IAEA, INDC(NDS)-0833, 2021).", "The gradient at Ni is less sure than the known error says. In our repeats of gradients over 0.3 × 10²¹ V/m² that passed our other checks, our DFT code's and VASP's sizes differed by over a quarter at 17 of 48 sites of Ni and 12 of 44 of Ir, against 4% of all others.", "In our tests on five metals of lanthanides with 4f in the core, each relaxed in both codes, our DFT code's and VASP's gradients at atoms other than the lanthanide and Pt differed by up to a quarter, and small ones and their asymmetries by more.", "Any hyperfine field from the 4f moments of Nd is left out.", "The remaining notes are on the crystal's structure and ground state.", "Nd is calculated as trivalent, with its 4f electrons held in the core, so their moment and levels are left out. Its PAW file is pslibrary's, regenerated with an added f projector that was set by agreement with VASP."], "caution": "Some of these results are doubtful; see the notes after them.", "structure": {"cell": {"a": 7.366, "b": 4.533, "c": 6.792}, "sites": [["Nd", "4c", 0.0317, 0.25, 0.183], ["Ni", "4c", 0.351, 0.25, 0.9249], ["Ga", "4c", 0.185, 0.25, 0.6092]], "relaxed_in": "r²SCAN", "starting_structure": "a calculated one from the Materials Project"}, "values": {"sites": {"Nd": {"Vzz_1e21_V_per_m2": null}, "Ni": {"Vzz_1e21_V_per_m2": 1.59, "asymmetry": 0.23, "isotope": "61Ni", "quadrupole_coupling_size_MHz": 6.21, "highest_NQR_line_MHz": 3.13}, "Ga": {"Vzz_1e21_V_per_m2": -4.02, "asymmetry": 0.78, "Vzz_axis": "at 22° to its shortest bond (to Ni)", "isotope": "69Ga", "quadrupole_coupling_size_MHz": 16.6, "highest_NQR_line_MHz": 9.11}}}, "ground_state": {"method": "r²SCAN", "program": "our DFT code", "energy_above_hull_meV_per_atom": 0, "magnetic_order_without_4f_moments": "none"}, "notes_on_the_results": {"notes": ["In 10²¹ V/m², Vzz comes out as +9.42 (asymmetry 0.58) at Nd. That isn't given as a value, since the 4f electrons are frozen as a round shell, which leaves out their own gradient.", "By Löwdin's projections, Ga's p orbital along the axis of Vzz holds 0.87 electrons, and the two across it 0.81 each on average. These counts move charge from anions to cations, so they compare only between sites with like neighbours, and to about 0.03 electron. In our tests an imbalance of under 0.2 electron followed the gradient poorly.", "At Ni, a coarser mesh of k-points may change the gradient by up to a quarter, or by 0.04 × 10²¹ V/m² where it is small."]}, "run_times": {"this_property": ["Our DFT code, r²SCAN single point with electric field gradients, 2 runs (12 atoms): 14 s (400 k-points) and 31 s (840 k-points) on 16 vCPUs (AMD EPYC).", "Our DFT code, r²SCAN single point (12 atoms, 400 k-points): 17 s on 16 vCPUs (AMD EPYC).", "Together these used 17 vCPU-minutes."]}}